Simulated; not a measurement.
{"formula": "CdAl2Se2S2", "space_group": "C2", "property": "orbital make-up of the electronic states", "method": {"name": "r²SCAN, with Löwdin's projections of the states", "program": "our DFT code", "known_error": "In our tests on 61 crystals, our DFT code and VASP agreed within 0.05 eV on a centre and 1 point on a share nine times in ten, but another choice of orbitals often changes a share by 10 to 60% of itself, and typically moves a centre by 0.1 eV, or by 0.3 for an early metal's d and 0.7 for a metal's p."}, "notes": ["Our DFT code projects the states on free atoms' orbitals, made orthogonal by Löwdin's method, and our own script averages over energy, so counts and shares are approximate.", "A shell's centre is the mean energy of the middle 80% of its filled states, over all its element's atoms, and its marks are the means around their 10% and 90% points. Its count includes its share of the bonds, so a formally empty shell has one too.", "In our tests against measurement (in arXiv:1505.05245 and arXiv:2007.11150), r²SCAN put the d states of Zn and Cd 1.6 to 3.2 eV too high.", "Energies are from the valence-band top, and states are counted down to −17 eV. A shell may have gaps between its marks, so its centre is a mean and needn't be a level. Weight in a distant band can pull a mark far out, and the centre too.", "The shares of the highest filled and the lowest empty state are means over any states that are degenerate with them. Those within 0.3 eV can differ, since a flatter band nearby can outweigh that state.", "These states are calculated without spin–orbit coupling, which would split Se 4p.", "The remaining notes are on the crystal's structure and ground state.", "The gap in r²SCAN is typically 20 to 30% too narrow, by our tests."], "caution": "Some of these results are doubtful; see the notes after them.", "values": {"filled_shells": {"Cd 4d": {"electrons_per_atom": 10.0, "centre_eV": -7.55, "lower_mark_eV": -7.6, "upper_mark_eV": -7.3}, "Al 3p": {"electrons_per_atom": 1.6, "centre_eV": null, "lower_mark_eV": null, "upper_mark_eV": -1.4}, "Se 4p": {"electrons_per_atom": 4.7, "centre_eV": -1.71, "lower_mark_eV": -4.3, "upper_mark_eV": -0.3}, "S 3p": {"electrons_per_atom": 4.9, "centre_eV": -2.17, "lower_mark_eV": -4.7, "upper_mark_eV": -0.5}}, "shares_within_0.3_eV_of_the_valence_band_top_percent": {"Se 4p": 62, "S 3p": 31, "Al 3p": 2, "Cd 4d": 1, "the rest": 4}, "shares_within_0.3_eV_of_the_conduction_band_bottom_percent": {"Se 4p": 8, "S 3p": 7, "Al 3p": 3, "the rest": 81}, "shares_of_the_highest_filled_state_percent": {"Se 4p": 83, "S 3p": 9, "Al 3p": 1, "Cd 4d": 1, "the rest": 5}, "shares_of_the_lowest_empty_state_percent": {"Se 4p": 7, "S 3p": 6, "Al 3p": 1, "the rest": 86}}, "structure": {"cell": {"a": 7.986, "b": 10.451, "c": 5.659, "beta": 133.74}, "sites": [["Cd", "2a", 0, 0, 0], ["Al", "2a", 0, 0.5003, 0], ["Al", "2b", 0, 0.7408, 0.5], ["Se", "4c", 0.2263, 0.359, 0.4625], ["S", "4c", 0.2148, 0.6293, 0.9739]], "relaxed_in": "r²SCAN", "starting_structure": "a calculated one from the Open Quantum Materials Database"}, "ground_state": {"method": "r²SCAN", "program": "our DFT code", "energy_above_hull_meV_per_atom": 4, "magnetic_order": "none"}, "notes_on_the_results": {"notes": ["Part of Al 3p lies far down, among the s bands, which pull its lower mark down to −12.3 eV, and can pull its centre too, which comes out at −5.71 eV, so neither is given as a value.", "The rest of the states lies in shells that aren't named, such as most elements' outer s, or in no orbital, as between the atoms. At the conduction-band bottom it is so large that the named shells are a poor description. Most metals' empty p shells aren't projected on, so their neighbours' counts and shares take in part of that weight."]}, "run_times": {"this_property": ["Our DFT code, r²SCAN single point with density of states (7 atoms, 5×5×5 k-mesh, 11×11×11 k-mesh for the density of states): 22 s on 16 vCPUs (Intel Xeon)."]}}